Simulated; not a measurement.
{"formula": "CaRh2P2", "space_group": "I4/mmm", "property": "surface energy and work function", "of": {"face": "(0 0 1)", "termination": "half a plane of Ca, with P at 1.12 Å beneath it as cut"}, "method": {"name": "r²SCAN on a slab", "program": "dft", "known_error": "In our r²SCAN tests, work functions were 0.2 eV too low on average and up to 0.7 (37 faces of 16 crystals), and five elements' mean surface energies within 21% of measurement; compounds' are untested."}, "notes": ["The surface stress is rough: in our test on one face of a metal, it went from 0.8 to 1.9 N/m with the mesh and the thickness.", "The cut leaves half of one plane on each side, and a face that ends in a whole plane can have very different values.", "The cut breaks 24.9 Ca–P (3.05 Å) and 6.2 P–P (2.24 Å) bonds per nm², for the two new faces together.", "The slab is bare and stoichiometric. A learned potential (PET-OMat) chose its cut and starting positions, from which r²SCAN relaxed it. A reconstruction may have been missed, and no other thickness was tried.", "The remaining notes are on the crystal's structure and ground state.", "A real form can lie above another if it is made at high pressure or temperature. DFT can also misrank two forms, as r²SCAN puts rutile above anatase, and hcp Co above bcc."], "structure": {"cell": {"a": 4.009, "c": 9.684}, "sites": [["Ca", "2a", 0, 0, 0], ["Rh", "4d", 0, 0.5, 0.25], ["P", "4e", 0, 0, 0.3843]], "relaxed_in": "r²SCAN", "starting_structure": "a calculated one from the Materials Project", "slab": {"atoms": 30, "thickness_A": 14.5, "surface_cell": {"a": 4.01, "b": 8.02, "gamma": 90.0}}}, "values": {"surface_energy_J_per_m2": 1.0, "work_function_eV": 2.52, "tensile_surface_stress_averaged_over_directions_N_per_m": 2.6, "outer_atoms_move_out_from_slab_middle_A": {"Ca": -0.11}}, "ground_state": {"method": "r²SCAN", "program": "dft", "energy_above_hull_meV_per_atom": 32, "magnetic_order": "none"}, "notes_on_the_results": {"notes": ["Another cut of this face gives 0.99 J/m², as the mean of its two sides.", "The remaining notes are on the crystal's structure and ground state.", "The crystal lies 32 meV per atom above another structure of this formula, one built by analogy with a form of CaIr₂P₂, in space group P3_221."]}, "run_times": {"this_property": ["The learned potential PET-OMat, first guess at the structure, which DFT may not use (5 atoms): 12 s on 4 vCPUs (AMD EPYC).", "The learned potential PET-OMat, screening and relaxations of candidate slabs, 3 runs (at most 112 atoms): from 31 s (1 face) to 89 s (12 faces) on 16 vCPUs (AMD EPYC), summing to 2.7 min.", "r²SCAN relaxation in a fixed cell, 4 runs (cell with vacuum, 5 steps): from 15 s (15 atoms, 81 k-points) to 48 s (30 atoms, 45 k-points) on 16 vCPUs (AMD EPYC), summing to 1.9 min.", "r²SCAN single point, 4 runs: from 18 s (10 atoms, 1,372 k-points) to 85 s (30 atoms, 98 k-points, cell with vacuum) on 16 vCPUs (AMD EPYC), summing to 2.9 min.", "r²SCAN single point, 4 runs: from 12 s (5 atoms, 14×14×14 k-mesh) to 43 s (5 atoms, 2,548 k-points) on 4 vCPUs (AMD EPYC), summing to 2.2 min.", "Together these used 2.2 vCPU-hours.", "These runs were for 4 cuts of its faces together."]}}